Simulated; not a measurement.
{"formula": "Zr6CoBi2", "space_group": "P-62m", "property": "plasma frequency and Fermi velocity", "method": {"name": "r²SCAN", "program": "The DFT code and BoltzTraP2 26.3.1", "known_error": "In our tests on 28 metals, its plasma frequencies missed the measured ones by 13% in the median and were mostly too high, most of all in the magnets Fe and FeSn, at 1.7 and 2.6 times the measured."}, "notes": ["BoltzTraP2 interpolated the bands from 120 irreducible k-points. The sums over the Fermi surface are at 300 K, without spin–orbit coupling. The plasma frequency is Drude's, unscreened. All electrons are taken to have one mean free path λ, which isn't calculated. Correlations that make electrons heavier are left out."], "structure": {"cell": {"a": 7.912, "c": 3.661}, "sites": [["Zr", "3f", 0.3941, 0, 0], ["Zr", "3g", 0.7654, 0, 0.5], ["Co", "1a", 0, 0, 0], ["Bi", "2d", "1/3", "2/3", 0.5]], "relaxed_in": "r²SCAN", "starting_structure": "a calculated one from the Materials Project"}, "values": {"plasma_frequency_eV": 3.09, "rms_fermi_velocity_1e5_m_per_s": 3.55, "resistivity_times_mean_free_path_1e-16_ohm_m2": 18.4, "lowest_plasma_frequency_eV": 1.75, "highest_plasma_frequency_eV": 4.75, "resistivity_times_mean_free_path_along_best_axis_1e-16_ohm_m2": 7.91, "resistivity_times_mean_free_path_along_worst_axis_1e-16_ohm_m2": 54.9}, "ground_state": {"method": "r²SCAN", "program": "dft", "energy_above_hull_meV_per_atom": 0, "magnetic_order": "none"}, "notes_on_the_results": {"notes": ["The plasma frequency is 1.75 eV in the ab plane and 4.75 along c, with a root mean square of 3.09. On their own k-mesh, these sums have 0.64 states per eV and atom at the Fermi level.", "The resistivity times λ is 54.9 × 10⁻¹⁶ Ω m² in the ab plane and 7.91 along c, with a harmonic mean of 18.4."]}, "run_times": {"this_property": ["r²SCAN single point with band energies (9 atoms, 275 k-points, bands at 49 k-points): 21 s on 4 vCPUs (AMD EPYC).", "r²SCAN single point with band energies, 2 runs (9 atoms, 275 k-points): 13 s (bands at 120 k-points) and 23 s (bands at 320 k-points) on 16 vCPUs (AMD EPYC).", "BoltzTraP2, band interpolation and Boltzmann transport, 2 runs (9 atoms, 8 bands): 3 s (49 irreducible k-points) and 3 s (120 irreducible k-points) on 4 vCPUs (AMD EPYC).", "Together these used 11 vCPU-minutes."]}}